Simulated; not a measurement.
{"formula": "MnWO4", "space_group": "P2/c", "property": "band gap and magnetic moments under pressure", "method": {"name": "r²SCAN+U (U = 1.7 eV on Mn and 3 eV on W), from cells of slightly less and more volume with the shape and atoms relaxed, at 0 K", "program": "dft", "known_error": "In our tests of r²SCAN on nine mostly stiff crystals without moments, the gap's dE/d ln V was on average 1.0 eV from the measured one and its dE/dP 7 meV per GPa, though a soft crystal's error per GPa can be many times that, and those tests say nothing of a magnet's slopes."}, "notes": ["The slopes leave out spin–orbit coupling, which can change them.", "The remaining notes are on the crystal's structure and ground state.", "In our tests on oxides of divalent Mn or Ni, the gap in r²SCAN with a U was mostly too narrow, by up to 1.8 eV.", "r²SCAN+U can choose the wrong magnetic order, or give one to a crystal that really has none."], "structure": {"cell": {"a": 4.824, "b": 5.772, "c": 5, "beta": 91.1}, "sites": [["Mn", "2e", 0, 0.1816, 0.25], ["W", "2f", 0.5, 0.6799, 0.25], ["O", "4g", 0.2483, 0.1263, 0.6048], ["O", "4g", 0.2898, 0.3969, 0.0578]], "relaxed_in": "r²SCAN+U (U = 1.7 eV on Mn and 3 eV on W)", "starting_structure": "a measured one from the Crystallography Open Database"}, "values": {"gap_slope_with_pressure_meV_per_GPa": -35.5, "gap_slope_with_log_volume_eV": 4.89, "least_direct_gap_slope_with_log_volume_eV": 5.2, "log_moment_slope_with_log_volume": 0.11, "hydrostatic_bulk_modulus_GPa": 138}, "measured": ["The measured bulk modulus is 131 GPa, by diffraction under pressure, on a single crystal (quoted by Ruiz-Fuertes et al., arXiv:0911.5609, 2009).", "A bulk modulus that is fitted to volumes under pressure depends on how fast the fit lets it rise with pressure, and can be off by several per cent. At room temperature it also tends to lie below its value at 0 K.", "Measured: bulk modulus 131 GPa (single crystal, high-pressure single-crystal diffraction of Macavei and Schulz)."], "ground_state": {"method": "r²SCAN+U", "program": "dft", "energy_above_hull_meV_per_atom": 0, "band_gap_eV": 2.58, "band_gap_with_spin_orbit_eV": 2.55, "magnetic_order": "antiferromagnetic"}, "notes_on_the_results": {"notes": ["With 2% less and more volume (steps of 0.02 in ln V), and the shape and atoms relaxed, in the same magnetic order, the pressure changes by +2.90 and −2.61 GPa, which is a bulk modulus of 138 GPa. Each 1% of volume changes a by 0.34%, b by 0.45% and c by 0.21%, and the angles too.", "The r²SCAN+U gap changes by −98 meV when squeezed and by +98 meV when stretched, so dE/d ln V is 4.89 eV and dE/dP is −35.5 meV per GPa.", "The least direct gap changes by −105 meV when squeezed and by +103 meV when stretched, so its dE/d ln V is 5.20 eV and its dE/dP is −37.7 meV per GPa.", "The integral of the spin density's size, which is 0.81 μB per atom, changes by −0.22% when squeezed and by +0.21% when stretched, so d ln m/d ln V is 0.11."]}, "run_times": {"this_property": ["r²SCAN+U relaxation in a fixed cell, 7 runs (24 atoms, 144 k-points, spin-polarised): from 39 s (4 steps) to 67 s (5 steps) on 16 vCPUs, summing to 6.3 min.", "r²SCAN+U single point with band energies, 3 runs (24 atoms, 144 k-points, spin-polarised): from 26 s (bands at 46 k-points) to 34 s (bands at 63 k-points) on 16 vCPUs (AMD EPYC), summing to 86 s.", "Together these used 2.1 vCPU-hours."]}}